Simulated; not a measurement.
{"formula": "RbHgFe2Br8", "space_group": "P-1", "property": "magnetic ground state among collinear orders", "method": {"name": "r²SCAN+U+rVV10 (U = 2.5 eV on Fe)", "program": "dft", "known_error": "On oxides and halides with a U in our tests, it told rightly whether a magnet has a net moment or is an antiferromagnet in 158 of 184, missed measured ordered moments by 0.3 μB on average, and gave an order to 10 of 11 that really have none. Its competing phases and elements may have used any of our builds. Put on one zero, their energies agreed within 0.13 meV per atom in nine of ten, but about one magnetic run in fifty ended in another state."}, "notes": ["The moments are spins alone, and a site's is that within a sphere whose radius is about 0.4 of its atom's shortest bond.", "A label such as Fe4 counts that element's sites, in the structure's order.", "The values with spin–orbit coupling rest on a further run, with no atom moved and the spins started along c. All the others leave it out.", "In our tests on five chlorides and bromides, the gap in r²SCAN with a U was up to 1.5 eV too narrow.", "With a U, an order of the d orbitals can distort a crystal far more than it really does."], "caution": "Some of these results are doubtful; see the notes after them.", "values": {"magnetic_order": "antiferromagnetic", "kind_of_order_is_decided_in_this_method": true, "net_moment_μB_per_formula_unit": 0.0, "site_moments_μB": {"Fe4": [3.88, -3.88], "Fe1": [3.53, -3.53], "Fe3": [3.51, -3.51], "Fe2": [3.88, -3.88], "Br16": [0.13, -0.13], "Br15": [0.11, -0.11], "Br12": [0.14, -0.14], "Br8": [0.04, -0.04], "Br3": [0.04, -0.04], "Br14": [0.13, -0.13], "Br6": [0.12, -0.12], "Br11": [0.04, -0.04], "Br13": [0.03, -0.03], "Br1": [0.13, -0.13], "Br10": [0.12, -0.12], "Br7": [0.14, -0.14]}, "with_spin_orbit": {"sizes_of_spin_moments_μB": {"Fe": {"from": 3.51, "to": 3.87}}}, "without_it_on_the_same_k_points": {"sizes_of_spin_moments_μB": {"Fe": {"from": 3.51, "to": 3.88}}}, "list_of_orders_from_another_structure_or_filling": [{"order": "spins opposed in all of the Fe–Fe pairs at 5.33 Å, none at 5.62 Å and none at 6.27 Å", "energy_meV_per_magnetic_atom": -9.0}, {"order": "spins opposed in all of the Fe–Fe pairs at 5.33 Å, all at 5.62 Å and none at 6.27 Å", "energy_meV_per_magnetic_atom": -8.4}, {"order": "the ground state's order (spins opposed in half of the Fe–Fe pairs at 5.33 Å, none at 5.62 Å and half at 6.27 Å)", "energy_meV_per_magnetic_atom": -7.2}, {"order": "spins opposed in none of the Fe–Fe pairs at 5.33 Å, all at 5.62 Å and all at 6.27 Å", "energy_meV_per_magnetic_atom": -2.9}, {"order": "parallel spins", "energy_meV_per_magnetic_atom": 0}]}, "structure": {"cell": {"a": 6.568, "b": 12.751, "c": 20.094, "alpha": 77.12, "beta": 88.39, "gamma": 77.77}, "sites": [["Rb", "2i", 0.079, 0.8435, 0.2511], ["Rb", "2i", 0.4025, 0.6271, 0.7499], ["Hg", "1a", 0, 0, 0], ["Hg", "1e", 0.5, 0.5, 0], ["Hg", "2i", 0.2717, 0.8061, 0.4927], ["Fe", "2i", 0.0119, 0.3607, 0.8923], ["Fe", "2i", 0.2126, 0.3893, 0.6084], ["Fe", "2i", 0.2569, 0.1306, 0.3838], ["Fe", "2i", 0.4462, 0.1533, 0.1151], ["Br", "2i", 0.1188, 0.6498, 0.4016], ["Br", "2i", 0.1199, 0.1507, 0.9069], ["Br", "2i", 0.1237, 0.2493, 0.2789], ["Br", "2i", 0.1417, 0.634, 0.9932], ["Br", "2i", 0.1433, 0.129, 0.5018], ["Br", "2i", 0.1526, 0.0714, 0.1228], ["Br", "2i", 0.1638, 0.5763, 0.6078], ["Br", "2i", 0.1648, 0.5841, 0.216], ["Br", "2i", 0.325, 0.9351, 0.3717], ["Br", "2i", 0.3302, 0.3443, 0.1099], ["Br", "2i", 0.3431, 0.417, 0.8882], ["Br", "2i", 0.3463, 0.9228, 0.7862], ["Br", "2i", 0.3701, 0.8457, 0.6108], ["Br", "2i", 0.3749, 0.2821, 0.711], ["Br", "2i", 0.3946, 0.3664, 0.5055], ["Br", "2i", 0.4091, 0.8626, 0.9915]], "relaxed_in": "r²SCAN+U+rVV10 (U = 2.5 eV on Fe)", "starting_structure": "a calculated one from the Alexandria database"}, "ground_state": {"method": "r²SCAN+U+rVV10", "program": "dft", "energy_above_hull_meV_per_atom": 70}, "notes_on_the_results": {"notes": ["By their coarse meshes of k-points, the list's energies can be several meV off.", "The runs in the list of orders had another structure, spin state or filling of the orbitals than the ground state, so their energies don't measure the coupling of its spins.", "The crystal's relaxation began in space group C2/m with 12 atoms in the primitive cell, and didn't keep that symmetry.", "Spins are opposed in all of the Fe2–Fe2 pairs at 5.16 Å and in none of the Fe1–Fe4 pairs at 5.24 Å. The spins form (010) layers 2.8 to 3.4 Å apart, two up and two down.", "This is the lowest state found from 24 collinear starts. The list's distances and energies, per Fe, are from rougher runs with fewer k-points, on one structure from earlier in the search, far from the final one. With the two compared states relaxed and with the full k-points, this state lies 2.6 meV per Fe below parallel spins. The order that is lowest in the list has no final run to set against this one, so the pattern of the opposed spins is in doubt. The list leaves out further states, from −2.6 up. In the list, the state at 0 is a metal.", "Parallel spins gain 142 meV per Fe by a distortion that changes the crystal's symmetry, to which an opposed order led, and the comparison allows for that.", "The electrons with a U may settle in several states, and this is the lowest that a search found in this cell. The orbitals with a U have less symmetry than the starting structure, and the atoms were free to follow."]}}